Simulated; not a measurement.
{"what": "Modifying a surface, as before an etch: added Cl, on bare GaN(10-10)", "coverage": "2 Cl atoms in the cell, which is 2.0 per nm², or 1/3 for each (1×1) cell of the unreconstructed face", "series": "The coverage changes, through 2, 4, 6, 8 and 12 in the cell.", "method": "Plane-wave PAW DFT in our DFT code, with a smooth cutoff centred on 570 eV, a Γ-centred 2×2 mesh, a dipole correction, and Gaussian smearing of 0.02 eV, extrapolated to zero. Slabs and gases were relaxed in r²SCAN+rVV10. RPBE, rev-vdW-DF2 and HSE06 are single points on the r²SCAN+rVV10 structures and lattice, and of those only rev-vdW-DF2 has dispersion. The cell keeps the untreated lattice, so a modified layer can be strained. Energies have no zero-point, thermal or spin–orbit terms, and none is a barrier. Each slab's energy had a search for lower electronic states, spin-polarised ones included (a lighter one in HSE06). Each gas is the lowest of a few shapes, in each functional's own lowest spin, which needn't be the measured ground state.", "starting_surface": "Ga₄₈N₄₈, over 98.6 Å². The slab was cut from the bulk crystal, with 4 bilayers and a bare, relaxed back. The lowest 2 are held.", "search": "Basin hopping with short anneals, on the learned potentials PET-MAD-XS and PET-MAD-S (1.6), which have no spin, tried 6,563 structures, with the added atoms on the surface, in its bonds and beneath it. The lowest structures on like materials and with other added elements were also tried here, first on a learned potential. The surface's own atoms could move, but none was added or lost. A structure didn't count if a molecule had come off, if two like added atoms had bonded, if one lay among the held atoms, or if it stood over 6 Å above the starting top. DFT calculated 11 of them and relaxed 7, with PET-MAD-S choosing the optimiser's steps. DFT ranked them without spin, apart from the few that had a search for lower states, and then tried 6 of the others again with spin. The lowest in this cell needn't be the real surface's form, nor one that it can reach.", "known_errors": "This surface's values haven't been checked against measurements. On elemental metals, r²SCAN+rVV10 overbound 14 measured adatoms by a mean 12% of their bonds (0.41 eV), and RPBE erred by 5%. Against nine measured enthalpies of reactions among main-group gases, the bare electronic energies were off by a mean 2% (0.16 eV) in r²SCAN+rVV10, 8% in RPBE, 5% in rev-vdW-DF2 and 2% in HSE06. Against four of tungsten's fluorides, which also lack spin–orbit coupling, r²SCAN+rVV10 overbound by a mean 7% (0.9 eV). Removal energies haven't been checked against measurements, and aren't etch rates. They can jump by several eV between coverages, with how well the hole heals. Of about 1,600 whose remaining atoms another calculation also reached, a fifth were over 10% lower with the rest in its lowest known form. RPBE's removal energies can be far below the others'. In one test each on Si, TiN and HfO₂, relaxing the slabs in RPBE at its own volume raised them by 1, 5 and 19% (up to 0.65 eV), which closed under a fifth of that difference. A second search, twice as hard and from another seed, ended over 0.05 eV a cell above or below the first in 3 of 78 plain overlayers, and in 33 of 76 rebuilt layers. Those 33 differed by a median 3% of the mean reaction energy (0.04 eV), and four by over 10%. On the same structures and one k-point, VASP differed from our DFT code by a mean 0.7% in both 173 reaction energies (0.01 eV) and 100 removal energies (0.03 eV).", "lowest_structure_in_r²SCAN+rVV10": "The added atoms lie on the surface, and break none of its back bonds.", "reaction_energies_eV (negative is downhill)": [{"reaction": "1/2 Cl₂(g) → Cl(surface)", "mean_from_the_starting_surface": {"r²SCAN+rVV10": -1.75, "RPBE": -1.16, "rev-vdW-DF2": -1.36, "HSE06": -1.44}, "methods_on_its_sign": "they agree"}, {"reaction": "Cl(g) → Cl(surface)", "mean_from_the_starting_surface": {"r²SCAN+rVV10": -3.06, "RPBE": -2.45, "rev-vdW-DF2": -2.78, "HSE06": -2.75}, "methods_on_its_sign": "they agree"}, {"reaction": "HCl(g) → Cl(surface) + 1/2 H₂(g)", "mean_from_the_starting_surface": {"r²SCAN+rVV10": -0.79, "RPBE": -0.25, "rev-vdW-DF2": -0.5, "HSE06": -0.46}, "methods_on_its_sign": "they agree"}], "the_modified_layer": {"about": "All in r²SCAN+rVV10, as means over each group. For the surface's own atoms, two numbers are the values before and after the modification. Bonds are judged by distance. A back bond joins two of the starting surface's atoms, other than H and terminal groups, and counts as broken once it's 25% longer or another atom has gone into it. ICOHP (more negative for a stronger covalent bond, and not a bond energy) and the bond order ICOBI come from our DFT code's own, still provisional projection, and compare only between bonds of the same elements. Bader's charges are left out where their basins are in doubt. Löwdin's depend on the projection, and show only trends.", "added_atoms": [{"atoms": "2 Cl, bonded to 1 Ga", "height_over_those_Å": 2.03, "Bader_charge_e": -0.61, "Löwdin_charge_e": -0.24, "Cl–Ga": {"length_Å": 2.157, "ICOHP_eV": -7.13, "ICOBI": 0.89}}], "lowest_and_highest_added_atom_over_the_starting_top_Å": [2.06, 2.07], "mean_distance_to_the_nearest_like_added_atom_Å": {"Cl": 5.16}, "the_surface's_atoms": [{"atoms": "2 Ga, bonded to 1 Cl of the added atoms", "rise_Å": 0.29, "Bader_charge_e": [1.55, 1.69], "change_of_Löwdin_charge_e": -0.08, "back_bonds_an_atom": {"before": 3.0, "kept": 3.0}, "kept_back_bonds": {"to": "N", "length_Å": [1.867, 1.933], "ICOHP_eV": [-6.69, -5.61], "ICOBI": [0.85, 0.646]}}], "broken_back_bonds_in_the_cell": 0, "the_cell's_net_and_summed_absolute_moments_μB": {"after": [2.0, 1.9]}}, "levels_eV": {"about": "The edges are the highest filled and lowest empty levels on the mesh, from the vacuum over the top face. The whole slab's are often states of its untreated back, so the upper half's take only levels with a third or more of their weight above about the starting slab's middle, and can jump by 1 eV or more as a level crosses that share. They are a thin slab's, which may be surface states, and aren't the bulk's ionisation energy or electron affinity.", "edges": {"r²SCAN+rVV10": {"before": {"whole_slab": [-5.87, -3.91], "upper_half": [-5.87, -3.91]}, "after": {"whole_slab": [-6.85, -5.78], "upper_half": [-6.88, -5.78]}}, "HSE06": {"before": {"whole_slab": [-6.27, -3.46], "upper_half": [-6.27, -3.46]}, "after": {"whole_slab": [-7.32, -5.32], "upper_half": [-7.36, -5.32]}}}, "rise_of_the_vacuum_level_over_the_held_atoms'_potential": {"r²SCAN+rVV10": 0.96, "RPBE": 1.03, "rev-vdW-DF2": 0.95, "HSE06": 1.02}}, "other_structures": {"others_that_r²SCAN+rVV10_relaxed_to_within_0.01_to_0.2_eV_a_cell": 0, "some_with_other_sites_or_bonds (which needn't be the next lowest)": [{"r²SCAN+rVV10_energy_above_this_one_eV_a_cell": 0.28, "added_atoms": "1 Cl bonded to 1 Ga; 1 Cl bonded to 1 N. Broken bonds of the surface's own: 0."}, {"r²SCAN+rVV10_energy_above_this_one_eV_a_cell": 1.38, "added_atoms": "1 Cl bonded to 1 Ga; 1 Cl bonded to 1 Ga and 1 N. Broken bonds of the surface's own: 1. New ones: 1."}]}, "structure": {"about": "Relaxed in r²SCAN+rVV10, in Cartesian Å, and without its 48 deepest atoms.", "cell": [[10.845, 0.0, 0.0], [-4.937, 9.095, 0.0], [0.0, 0.0, 29.0]], "added": ["Cl 3.32 3.88 13.20", "Cl 0.85 8.42 13.19"], "others": ["Ga 2.97 4.52 11.17", "Ga 0.50 9.07 11.17", "N -0.76 4.74 11.14", "N 4.82 7.77 11.14", "N 1.70 0.19 11.14", "N 7.29 3.22 11.14", "N 4.53 1.64 10.90", "N 2.06 6.19 10.90", "Ga 0.10 3.17 10.90", "Ga 5.67 6.19 10.90", "Ga -2.37 7.71 10.90", "Ga 8.13 1.64 10.90", "Ga -2.46 4.53 10.35", "Ga 5.92 9.08 10.35", "Ga 2.73 1.49 10.28", "Ga 5.64 3.07 10.28", "Ga 0.26 6.04 10.28", "Ga 3.17 7.62 10.28", "N -3.39 6.24 10.26", "N 9.92 1.69 10.26", "N -0.60 7.77 10.23", "N 1.87 3.22 10.23", "N 7.12 0.18 10.23", "N 4.66 4.73 10.23", "N -2.17 4.00 8.41", "N 6.21 8.54 8.41", "N 5.88 2.48 8.39", "N 3.10 0.97 8.39", "N 0.63 5.51 8.39", "N 3.41 7.02 8.39", "Ga 6.80 0.76 8.37", "Ga -0.91 8.36 8.37", "Ga 1.56 3.81 8.37", "Ga 4.33 5.31 8.37", "Ga 9.60 2.29 8.36", "Ga -3.71 6.84 8.36", "Ga 6.99 3.80 7.50", "Ga -1.08 5.30 7.50", "Ga 1.39 0.76 7.50", "Ga 4.52 8.34 7.50", "Ga 4.18 2.28 7.50", "Ga 1.72 6.83 7.50", "N 6.04 5.51 7.48", "N -2.00 7.03 7.48", "N 8.51 0.96 7.48", "N 0.47 2.48 7.48", "N 0.79 8.54 7.47", "N 3.26 3.99 7.47"]}, "second_search": {"method": "A random sample of series was searched again, twice as hard and from another seed, with the same DFT. The rest of this record is the first search's.", "lowest_structure_in_r²SCAN+rVV10": "The added atoms lie on the surface, and break none of its back bonds.", "mean_energy_of 1/2 Cl₂(g) → Cl(surface), eV": {"r²SCAN+rVV10": -1.62, "RPBE": -1.12, "rev-vdW-DF2": -1.45}, "rise_of_the_vacuum_level_eV": {"r²SCAN+rVV10": 0.54, "RPBE": 0.55, "rev-vdW-DF2": 0.48}}, "run_times": ["r²SCAN+rVV10 relaxation of the starting surface in our DFT code, with other functionals' single points (96 atoms): 776 s on 16 vCPUs (AMD EPYC).", "r²SCAN+rVV10 relaxations of a gas in our DFT code, with other functionals' single points, 4 runs (1 to 2 atoms): 29 to 291 s each on 8 vCPUs (AMD EPYC).", "relaxations with the treatment undone, on the learned potential PET-MAD-S (1.6): 13 s on 16 vCPUs (Intel Xeon 6975P-C).", "HSE06 single points in our DFT code, from r²SCAN+rVV10's states, 2 runs (96 to 98 atoms): 29 to 36 s each on one H100.", "basin hopping on the learned potentials PET-MAD-XS and PET-MAD-S (1.6), 4 runs (98 atoms): 1,116 to 1,655 s each on 16 vCPUs (AMD EPYC, Intel Xeon).", "r²SCAN+rVV10 relaxations of a coverage's candidates in our DFT code, with other functionals' single points, 3 runs (98 atoms): 699 to 3,665 s each on 16 vCPUs (AMD EPYC, Intel Xeon 6975P-C).", "relaxations with a learned potential, and not DFT, 2 runs (98 atoms): 1 s each on one shared H100.", "a look for atoms to remove, on the learned potential PET-MAD-S (1.6): 1 s on 16 vCPUs (AMD EPYC 9755)."]}